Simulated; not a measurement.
{"formula": "Ba6Ca2RuIr3O18", "space_group": "Cm", "property": "magnetic ground state among collinear orders", "method": {"name": "r²SCAN", "program": "dft", "known_error": "On oxides and halides that come out as metals without a U in our tests, it told rightly whether a magnet has a net moment or is an antiferromagnet in 25 of 44, and gave moments to 32 of 38 that have no magnetic order. Its competing phases and elements may have used one too. Put on one zero, their energies agreed within 0.13 meV per atom in nine of ten, but about one magnetic run in fifty ended in another state."}, "notes": ["The moments are spins alone, and a site's is that within a sphere whose radius is about 0.4 of its atom's shortest bond. That holds only a third to three quarters of a 4d or 5d ion's spin.", "A label such as Ir2 counts that element's sites, in the structure's order.", "The values with spin–orbit coupling rest on a further run, with no atom moved and the spins started along c. All the others leave it out.", "Without a U, r²SCAN can turn an insulating oxide or halide with moments into a metal.", "The magnetic orders were compared without spin–orbit coupling, which is strong on Ru and Ir, and can change which is lowest.", "r²SCAN can give a metal moments that are too large, or that the real one lacks, and can choose the wrong order."], "caution": "Some of these results are doubtful; see the notes after them.", "values": {"magnetic_order": "antiferromagnetic", "kind_of_order_is_decided_in_this_method": true, "net_moment_μB_per_formula_unit": 0.0, "site_moments_μB": {"Ru": [1.36, -1.36], "Ir2": [0.81, -0.81], "Ir3": [0.26, -0.26], "Ir1": [0.26, -0.26], "O10": [0.16, -0.16], "O4": [0.23, -0.23], "O9": [0.19, -0.19], "O3": [0.19, -0.19], "O2": [0.07, -0.07], "O12": [0.08, -0.08], "O1": [0.11, -0.11], "O7": [0.05, -0.05], "O5": [0.03, -0.03], "O8": [0.03, -0.03], "O6": [0.06, -0.06]}, "with_spin_orbit": {"sizes_of_spin_moments_μB": {"Ru": 1.36, "Ir": {"from": 0.05, "to": 0.74}, "O": {"from": 0.01, "to": 0.2}}}, "without_it_on_the_same_k_points": {"sizes_of_spin_moments_μB": {"Ru": 1.36, "Ir": {"from": 0.26, "to": 0.81}, "O": {"from": 0.0, "to": 0.23}}}, "list_of_orders": [{"order": "spins opposed in all of the Ir–Ru pairs at 2.67 Å, none of the Ru–Ru pairs at 5.90 Å and all of the Ir–Ru pairs at 11.94 Å with other moments on Ir", "energy_meV_per_magnetic_atom": -20}, {"order": "spins opposed in all of the Ir–Ru pairs at 2.67 Å, none of the Ru–Ru pairs at 5.90 Å and none of the Ir–Ru pairs at 11.94 Å", "energy_meV_per_magnetic_atom": -17.0}, {"order": "spins opposed in all of the Ir–Ru pairs at 2.67 Å, 2/3 of the Ru–Ru pairs at 5.90 Å and all of the Ir–Ru pairs at 11.94 Å", "energy_meV_per_magnetic_atom": -13.1}, {"order": "the ground state's order (spins opposed in all of the Ir–Ru pairs at 2.67 Å, 2/3 of the Ru–Ru pairs at 5.90 Å and none of the Ir–Ru pairs at 11.94 Å)", "energy_meV_per_magnetic_atom": -12.1}, {"order": "spins opposed in all of the Ir–Ru pairs at 2.67 Å, none of the Ru–Ru pairs at 5.90 Å and all of the Ir–Ru pairs at 11.94 Å", "energy_meV_per_magnetic_atom": 0}]}, "structure": {"cell": {"a": 10.208, "b": 5.911, "c": 14.608, "beta": 90.75}, "sites": [["Ba", "2a", 0, 0, 0], ["Ba", "2a", 0.002, 0, 0.6707], ["Ba", "2a", 0.3294, 0, 0.4926], ["Ba", "2a", 0.3358, 0, 0.1786], ["Ba", "2a", 0.6645, 0, 0.3347], ["Ba", "2a", 0.6706, 0, 0.8349], ["Ca", "2a", 0.6663, 0, 0.5821], ["Ca", "2a", 0.6679, 0, 0.0874], ["Ru", "2a", 0.3316, 0, 0.9274], ["Ir", "2a", 0.0043, 0, 0.2491], ["Ir", "2a", 0.3381, 0, 0.7444], ["Ir", "2a", 0.9947, 0, 0.4205], ["O", "2a", 0.1556, 0, 0.3398], ["O", "2a", 0.1855, 0, 0.8274], ["O", "2a", 0.4813, 0, 0.0022], ["O", "2a", 0.4962, 0, 0.6799], ["O", "2a", 0.8358, 0, 0.4897], ["O", "2a", 0.8557, 0, 0.1672], ["O", "4b", 0.0666, 0.2305, 0.4995], ["O", "4b", 0.0853, 0.2318, 0.1758], ["O", "4b", 0.248, 0.2334, 0.9917], ["O", "4b", 0.2616, 0.2314, 0.669], ["O", "4b", 0.4093, 0.2266, 0.8371], ["O", "4b", 0.4228, 0.2628, 0.3321]], "relaxed_in": "r²SCAN", "starting_structure": "a calculated one from the Materials Project"}, "ground_state": {"method": "r²SCAN", "program": "dft", "energy_above_hull_meV_per_atom": 8}, "notes_on_the_results": {"notes": ["By their coarse meshes of k-points, the list's energies can be several meV off.", "The crystal's relaxation began in space group P3m1 with 30 atoms in the primitive cell, and didn't keep that symmetry.", "Spins are opposed in all of the Ir2–Ru pairs at 2.67 Å.", "This is the lowest state found from 37 collinear starts. The list's distances and energies, per magnetic atom, are from rougher runs with fewer k-points, on the structure relaxed from parallel spins. With the two compared states relaxed and with the full k-points, this state lies 46 meV per magnetic atom below parallel spins. The order that is lowest in the list ends 4.2 meV per magnetic atom above this one. The list leaves out further states, from −9.5 up. The atoms that count as magnetic here are all of the Ru and 1/3 of the Ir.", "This order ends lower than in the list, after a relaxation that shifts atoms by up to 0.15 Å.", "Spin–orbit coupling takes the ground state's density of states at the Fermi level from 0.22 to 0.34 per eV per atom."]}}